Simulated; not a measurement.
{"material": "amorphous SiO₂/largely crystalline HfO₂ with an oxide layer of 50% In and 50% Sn", "family": "dipole layers between amorphous silica and largely crystalline hafnia", "design": {"dopant": "Sn", "codopant": "In", "share": 50}, "added_cations_1e14_per_cm2": {"In": 3.63, "Sn": 3.63}, "method": "Learned potentials made this structure. NEP89 quenched the two films, and PET-MAD relaxed them, and then, with every mass set to 25 u, melted the middle of the stack at 5000 K, held it at 3200 K for 4.5 ps, cooled it to 1400 K in 9 ps and then to 100 K, and relaxed it. r²SCAN at 500 eV (PAW, Γ point, dipole correction) then relaxed it for up to 12 steps, towards 0.12 eV/Å. Atoms tagged 0 stayed where the potentials put them, and those tagged 2 moved as one body. The undoped stacks' and crystalline oxides' values were calculated beforehand in the DFT code, with the same PAW files. A threshold shift is the vacuum step of a blank, which is the same stack with a layer of HfO₂, less this stack's.", "check_against_measurements": "This method missed its check: for six elements, differences between mean shifts were 0.32 V off, where 0.25 was allowed and predicting no change gives 0.44. That supports a large change's direction, and not its size. The other quantities are unchecked. No measured shift was compared for In. No measured shift was compared for Sn.", "limits": "There is no silicon channel, gate metal or fixed charge, and the layer was put at the interface by hand. The potentials have no explicit long-range electrostatics. PET-MAD's energies favour large dipoles more than r²SCAN's do, so it probably exaggerates differences between layers. The slab's free faces can set its gap. The melt's height is fixed by an assumed volume for each oxide, which the added thickness mostly repeats.", "note": "This is one small glass. Its step scatters from glass to glass by 0.6 to 1.2 V, depending on the layer, so only the mean of many is a prediction. A state's shares are as the DFT code divides it among the atoms, and another division would give other shares.", "zero_of_the_shifts": "The blank only adds HfO₂ to HfO₂, which should shift nothing, yet its vacuum step lies 0.26 ± 0.05 V from that of the stack with no layer, for an unknown cause. So the zero of these shifts is unsure by about that much, and those from the blank were mostly more negative than the measured ones. This layer's mean shift is negative from the blank and positive from the stack with no layer, so the calculation doesn't show which way it moves a threshold.", "threshold_shift_of_all_cells_V": {"mean": -0.106, "standard_error": 0.069, "cells": 125, "mean_from_the_stack_with_no_layer": 0.149}, "r2SCAN": {"vacuum_step_hafnia_less_silica_eV": -1.029, "slab_gap_eV": 2.675, "highest_filled_state_shares": {"O": 0.95, "Si": 0.0, "Hf": 0.04, "In": 0.0, "Sn": 0.01}, "lowest_empty_state_shares": {"O": 0.58, "Si": 0.02, "Hf": 0.06, "In": 0.13, "Sn": 0.21}, "threshold_shift_V": 0.113, "largest_force_left_eV_per_angstrom": 0.1, "dopants": {"In": {"effective_coordination_number": 4.45, "oxygen_bond_angstrom": 2.103, "share_of_its_oxygens_on_Si": 0.41, "share_of_its_oxygens_on_Hf": 0.53}, "Sn": {"effective_coordination_number": 4.65, "oxygen_bond_angstrom": 2.008, "share_of_its_oxygens_on_Si": 0.29, "share_of_its_oxygens_on_Hf": 0.53}}, "Si_O_Si_bridges": 40, "oxygens_on_one_Si": 16, "O_O_bonds": 0}, "structure_from_the_learned_potentials": {"cell_angstrom": [10.5, 10.5, 30.0], "elements": "O O O O O O O O O O Si O O Si O Si O Si Si Si O O Si O Si Si O O O O O O O O O Si Si Si Si O O O O Si Si Si Si O O O O O O Si O Si Si Si O Si Si O O O Si O O O O O O O O O Hf O O Hf O O O O Hf Hf O Hf Hf O O O O O O O Hf Hf Hf O O O Hf O O O O Hf O O O O O Hf Hf O O O O Hf O O O Hf Hf O O Hf Hf O O O Hf O Hf O O Hf Hf O Hf O Hf O O O In In O O O Sn In O Sn O O O O Sn Sn In O O O O O O", "tags": "1111110101100110011011001100011111101000000011001010110101000101010000002122121222221111211211111221122111122212122222112121221122222111112122111111111111111111111111", "positions_angstrom": [[2.021, 5.402, 12.217], [4.415, 5.937, 13.237], [9.468, 9.851, 11.103], [1.182, 0.572, 10.405], [9.574, 5.166, 11.601], [1.135, 2.035, 15.795], [4.453, 9.65, 7.121], [2.204, 4.483, 15.886], [8.537, 1.467, 6.672], [8.501, 7.338, 10.608], [3.592, 5.231, 12.044], [7.376, 3.233, 5.359], [0.946, 4.693, 7.361], [3.229, 2.445, 12.658], [5.803, 0.13, 10.959], [6.876, 3.673, 9.283], [5.668, 2.308, 6.884], [5.251, 0.211, 12.494], [0.954, 2.184, 10.639], [7.638, 4.477, 6.4], [7.495, 4.769, 10.29], [6.981, 2.131, 9.796], [7.037, 1.801, 6.144], [3.736, 7.984, 9.18], [3.796, 8.77, 17.26], [10.386, 10.273, 9.869], [4.227, 7.091, 6.773], [0.634, 2.072, 6.953], [2.06, 8.692, 7.254], [0.503, 7.368, 17.526], [4.073, 3.652, 12.009], [3.947, 5.794, 10.566], [6.219, 1.01, 13.508], [1.766, 2.516, 11.988], [9.788, 7.841, 12.852], [10.15, 5.696, 7.385], [8.848, 8.495, 11.689], [1.544, 3.213, 7.69], [5.978, 0.838, 9.532], [6.539, 0.26, 5.768], [0.088, 8.867, 9.087], [5.784, 6.479, 8.75], [7.687, 3.846, 7.898], [4.573, 2.698, 8.01], [6.186, 8.106, 12.626], [4.801, 6.987, 9.947], [0.469, 8.68, 7.505], [9.09, 5.178, 6.26], [5.714, 7.555, 11.164], [5.279, 3.87, 8.925], [5.06, 9.196, 13.063], [10.352, 9.984, 6.729], [3.496, 2.449, 16.884], [7.074, 1.118, 14.883], [9.738, 0.863, 8.859], [2.486, 2.898, 15.674], [5.798, 6.813, 7.142], [8.785, 5.778, 10.306], [4.536, 1.378, 8.966], [9.944, 0.983, 7.259], [3.575, 8.362, 7.591], [7.51, 9.048, 12.383], [6.461, 5.6, 6.314], [3.211, 2.686, 14.26], [6.073, 9.755, 6.984], [3.845, 0.985, 12.402], [9.519, 5.755, 8.878], [6.605, 8.215, 6.832], [3.15, 3.108, 7.35], [6.627, 10.364, 8.4], [1.504, 2.949, 9.278], [10.481, 7.232, 6.988], [4.632, 1.36, 22.823], [5.273, 8.78, 16.621], [1.13, 8.081, 24.213], [1.127, 9.335, 22.63], [2.685, 2.713, 20.14], [6.379, 5.497, 23.112], [7.992, 7.412, 16.534], [1.132, 6.61, 22.825], [6.378, 4.122, 24.583], [8.126, 9.337, 22.63], [9.879, 5.498, 23.113], [4.632, 2.83, 24.214], [6.3, 5.184, 20.982], [1.142, 3.925, 20.472], [0.821, 5.671, 16.617], [10.016, 5.354, 21.011], [8.129, 6.613, 22.823], [7.088, 3.85, 12.93], [1.218, 5.217, 18.829], [1.133, 4.084, 22.633], [6.41, 10.312, 21.026], [9.722, 8.055, 21.038], [3.257, 6.324, 19.374], [0.93, 9.566, 20.496], [5.391, 3.257, 17.291], [2.881, 1.682, 24.64], [2.879, 4.123, 24.591], [7.299, 3.732, 18.178], [8.129, 4.476, 20.514], [9.875, 1.684, 24.64], [2.881, 6.934, 24.641], [9.905, 8.995, 18.899], [9.586, 4.621, 16.55], [4.722, 9.352, 20.505], [1.704, 7.732, 19.958], [6.379, 9.374, 24.588], [8.13, 1.365, 22.814], [4.63, 6.612, 22.821], [5.068, 2.119, 18.942], [9.877, 0.247, 23.114], [5.003, 3.594, 20.468], [6.378, 6.931, 24.64], [9.879, 6.933, 24.639], [4.636, 9.336, 22.628], [4.627, 4.085, 22.632], [2.879, 0.248, 23.113], [6.935, 8.339, 19.206], [9.796, 0.223, 20.973], [1.129, 1.36, 22.83], [7.066, 9.102, 17.335], [4.631, 8.081, 24.212], [7.764, 0.123, 18.66], [2.88, 9.374, 24.582], [8.13, 2.831, 24.209], [8.31, 1.998, 18.869], [7.385, 10.196, 15.584], [8.13, 4.089, 22.627], [6.384, 1.68, 24.637], [8.129, 8.082, 24.214], [9.878, 4.125, 24.584], [6.382, 0.245, 23.112], [2.798, 5.164, 21.01], [0.188, 6.651, 15.007], [10.34, 6.938, 19.519], [8.225, 9.379, 20.396], [6.98, 2.782, 20.462], [1.13, 2.833, 24.217], [2.909, 10.338, 20.945], [2.88, 5.495, 23.117], [9.874, 9.375, 24.585], [4.492, 7.467, 20.302], [4.571, 4.694, 18.822], [6.112, 5.228, 14.031], [0.365, 5.904, 13.117], [9.198, 1.908, 17.177], [3.376, 7.235, 17.598], [9.878, 2.455, 11.046], [8.881, 3.345, 12.487], [3.109, 1.216, 18.738], [10.157, 3.909, 13.924], [9.816, 2.726, 15.551], [6.888, 7.13, 13.744], [2.544, 9.453, 16.496], [6.301, 2.083, 15.964], [8.572, 5.904, 18.984], [0.663, 9.416, 17.24], [7.839, 5.482, 17.191], [9.054, 8.143, 14.809], [9.716, 3.056, 19.912], [1.313, 0.167, 18.722], [9.992, 9.68, 15.746], [8.487, 1.856, 14.309], [4.087, 9.781, 18.589], [6.205, 4.95, 16.128]]}, "structure_after_r2SCAN": {"cell_angstrom": [10.5, 10.5, 30.0], "elements": "O O O O O O O O O O Si O O Si O Si O Si Si Si O O Si O Si Si O O O O O O O O O Si Si Si Si O O O O Si Si Si Si O O O O O O Si O Si Si Si O Si Si O O O Si O O O O O O O O O Hf O O Hf O O O O Hf Hf O Hf Hf O O O O O O O Hf Hf Hf O O O Hf O O O O Hf O O O O O Hf Hf O O O O Hf O O O Hf Hf O O Hf Hf O O O Hf O Hf O O Hf Hf O Hf O Hf O O O In In O O O Sn In O Sn O O O O Sn Sn In O O O O O O", "tags": "1111110101100110011011001100011111101000000011001010110101000101010000002122121222221111211211111221122111122212122222112121221122222111112122111111111111111111111111", "positions_angstrom": [[1.972, 5.368, 12.118], [4.327, 5.905, 13.215], [9.412, 9.872, 11.068], [1.167, 0.568, 10.411], [9.54, 5.184, 11.578], [1.121, 2.102, 15.757], [4.453, 9.65, 7.121], [2.233, 4.538, 15.78], [8.537, 1.467, 6.672], [8.447, 7.356, 10.558], [3.548, 5.205, 11.99], [7.376, 3.233, 5.359], [0.946, 4.693, 7.361], [3.213, 2.433, 12.615], [5.796, 0.11, 10.943], [6.876, 3.673, 9.283], [5.668, 2.308, 6.884], [5.224, 0.206, 12.466], [0.938, 2.184, 10.628], [7.638, 4.477, 6.4], [7.473, 4.781, 10.28], [6.981, 2.131, 9.798], [7.037, 1.801, 6.144], [3.736, 7.984, 9.18], [3.756, 8.812, 17.111], [10.376, 10.273, 9.866], [4.227, 7.091, 6.773], [0.634, 2.072, 6.953], [2.06, 8.692, 7.254], [0.492, 7.411, 17.39], [4.052, 3.633, 11.946], [3.939, 5.776, 10.53], [6.195, 1.019, 13.462], [1.737, 2.51, 11.984], [9.762, 7.85, 12.78], [10.15, 5.696, 7.385], [8.806, 8.506, 11.642], [1.544, 3.213, 7.69], [5.978, 0.838, 9.532], [6.539, 0.26, 5.768], [0.088, 8.867, 9.087], [5.784, 6.479, 8.75], [7.687, 3.846, 7.898], [4.573, 2.698, 8.01], [6.153, 8.111, 12.604], [4.789, 6.979, 9.935], [0.469, 8.68, 7.505], [9.09, 5.178, 6.26], [5.685, 7.552, 11.153], [5.279, 3.87, 8.925], [5.029, 9.197, 13.045], [10.352, 9.984, 6.729], [3.489, 2.485, 16.808], [7.084, 1.102, 14.816], [9.738, 0.863, 8.859], [2.48, 2.945, 15.606], [5.798, 6.813, 7.142], [8.756, 5.796, 10.287], [4.536, 1.378, 8.966], [9.944, 0.983, 7.259], [3.575, 8.362, 7.591], [7.481, 9.05, 12.368], [6.461, 5.6, 6.314], [3.223, 2.685, 14.21], [6.073, 9.755, 6.984], [3.818, 0.973, 12.353], [9.519, 5.755, 8.878], [6.605, 8.215, 6.832], [3.15, 3.108, 7.35], [6.627, 10.364, 8.4], [1.504, 2.949, 9.278], [10.481, 7.232, 6.988], [4.59, 1.407, 22.673], [5.238, 8.825, 16.477], [1.088, 8.128, 24.063], [1.085, 9.382, 22.48], [2.656, 2.764, 20.018], [6.336, 5.544, 22.962], [7.968, 7.426, 16.44], [1.09, 6.657, 22.675], [6.336, 4.169, 24.433], [8.084, 9.384, 22.48], [9.837, 5.545, 22.963], [4.589, 2.876, 24.064], [6.264, 5.227, 20.829], [1.108, 3.972, 20.341], [0.826, 5.699, 16.52], [9.989, 5.409, 20.862], [8.087, 6.66, 22.673], [7.095, 3.851, 12.921], [1.186, 5.254, 18.678], [1.09, 4.131, 22.483], [6.373, 10.352, 20.88], [9.715, 8.111, 20.901], [3.236, 6.366, 19.224], [0.882, 9.605, 20.35], [5.39, 3.257, 17.215], [2.839, 1.729, 24.49], [2.837, 4.17, 24.441], [7.309, 3.771, 18.139], [8.09, 4.53, 20.361], [9.833, 1.73, 24.49], [2.839, 6.98, 24.491], [9.872, 9.024, 18.756], [9.581, 4.641, 16.469], [4.694, 9.375, 20.361], [1.68, 7.782, 19.811], [6.337, 9.42, 24.438], [8.088, 1.412, 22.664], [4.588, 6.659, 22.671], [5.061, 2.142, 18.857], [9.835, 0.294, 22.964], [4.968, 3.639, 20.353], [6.336, 6.978, 24.49], [9.837, 6.98, 24.489], [4.593, 9.383, 22.478], [4.584, 4.132, 22.482], [2.837, 0.294, 22.963], [6.856, 8.359, 19.093], [9.722, 0.282, 20.797], [1.086, 1.407, 22.68], [7.017, 9.105, 17.236], [4.589, 8.128, 24.062], [7.734, 0.124, 18.527], [2.838, 9.421, 24.432], [8.087, 2.878, 24.059], [8.311, 1.982, 18.852], [7.415, 10.154, 15.458], [8.087, 4.136, 22.477], [6.342, 1.727, 24.487], [8.086, 8.129, 24.064], [9.836, 4.172, 24.434], [6.34, 0.292, 22.962], [2.762, 5.223, 20.861], [0.136, 6.669, 14.926], [10.322, 6.982, 19.377], [8.175, 9.391, 20.268], [6.96, 2.812, 20.366], [1.087, 2.88, 24.067], [2.878, 10.388, 20.787], [2.838, 5.542, 22.967], [9.832, 9.421, 24.435], [4.461, 7.495, 20.158], [4.544, 4.721, 18.691], [6.051, 5.219, 13.959], [0.352, 5.928, 13.056], [9.159, 1.938, 17.127], [3.338, 7.276, 17.443], [9.862, 2.469, 11.008], [8.872, 3.348, 12.449], [3.079, 1.244, 18.645], [10.143, 3.914, 13.879], [9.793, 2.739, 15.502], [6.838, 7.111, 13.696], [2.516, 9.511, 16.354], [6.327, 2.042, 15.925], [8.537, 5.982, 18.859], [0.645, 9.456, 17.102], [7.835, 5.492, 17.084], [9.027, 8.198, 14.731], [9.714, 3.103, 19.818], [1.274, 0.208, 18.587], [10.055, 9.738, 15.555], [8.492, 1.844, 14.249], [4.053, 9.808, 18.449], [6.206, 4.93, 16.048]]}, "run_times": ["melt and quench of 2 cells with the learned potential PET-MAD, 64 runs (166 atoms): 2,500 to 6,075 s each on 4 vCPUs (AMD EPYC, Intel Xeon).", "r²SCAN relaxation, 127 runs (166 atoms): 131 to 1,155 s each on 16 vCPUs (AMD EPYC, Intel Xeon).", "HSE06 single point, 4 runs (166 atoms): 437 to 1,219 s each on 16 vCPUs (AMD EPYC, Intel Xeon)."]}